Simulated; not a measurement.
{"property": "core-level binding energies and their shifts (XPS)", "surface": "bare Ir(111)", "species": "TiCl4 (titanium tetrachloride), adsorbed whole. Its Ti is bonded to 2 Ir of the surface; 3 of its Cl are each bonded to 1 Ir of the surface.", "structure_from": "r²SCAN+rVV10 in our DFT code relaxed it, after a search with a learned potential. It's the lowest structure found in which the adsorbate stays whole, and its reactions, which may lead lower, weren't searched for. In that functional it lies at -2.36 eV from the clean slab and the free adsorbate.", "series": ["Core levels after adsorption of compounds of Ti on bare Ir(111), changing the ligands", "Core levels after adsorption of the compounds MCl4 on bare Ir(111), changing the central atom M", "Core levels after adsorption of TiCl4 on the close-packed faces of bare metals, changing the metal"], "slab": "The slab was cut from the bulk crystal, with 4 atomic layers. The lowest 2 are held at the bulk's places. Here its cell has 64 Ir, Ti and 4 Cl in all, on 1.02 nm², which makes 0.98 of the added species per nm².", "definition": "A binding energy is the energy that takes one electron out of that atom's core shell, with the other electrons relaxed and the nuclei held, as in the main line of an X-ray photoelectron spectrum (XPS). It counts from the Fermi level. For a shift from a gas, the clean face's work function is added. A shift is this line less the other, so that a positive one is a higher binding energy. Its initial-state part is the change in the depth of the shell's Kohn–Sham level without a hole, and its final-state part is the rest, which is negative where the hole is better screened. Satellites, multiplets and vibrations are left out.", "method": "Plane-wave PAW DFT in VASP 6.6.1, in r²SCAN, RPBE and PBEsol, all on that one structure, with a cutoff of 450 eV, real-space projectors, Gaussian smearing of 0.15 eV, a shifted 3×3 mesh, and the Coulomb kernel cut off across the vacuum. The PAW files are Ir, Ti_sv and Cl_GW. Each energy is the difference of two self-consistent total energies, with and without the hole (ΔSCF). The hole is spherical and has no spin, and the rest of the core is frozen. The runs have no spin. The electron goes to the Fermi level. Our own classical correction, for a charge and its mirror image with the calculated dipole, takes out the repulsion of the hole's periodic images. Charges are Bader's, from critic2, and count the hole's own. They're only a rough guide to a shift, since a hole makes its atom's basin swell, and the border between two atoms of one element moves easily. So a species' gain of Bader electrons overstates what the hole draws from the slab, most of all where its atom is bonded to the surface. A bond here is a distance within about 0.4 Å of the sum of two covalent radii.", "scale": "The calculation gives only differences, so each functional is made to match one measured line of each element, which no shift depends on: Ti 2p3/2 at 453.8 eV from the Fermi level in titanium (as given by the X-Ray Data Booklet); Cl 2p3/2 at 207.39 eV in HCl gas (as given by Beach, 1985); Ir 4f7/2 at 60.8 eV from the Fermi level in iridium (as given by the X-Ray Data Booklet).", "known_errors": "Our lab check was on faces of metals, clean and with atoms or small molecules. r²SCAN missed 19 measured shifts of the substrate's own top atoms by 0.07 eV on average, or 20% of their mean size (RPBE by 0.06 eV and PBEsol by 0.06 eV), and by 0.1 at most, and had the right sign in 15 of the 15 of 0.2 eV or more. It missed 34 binding energies by 0.20 eV on average, or 0.05% (RPBE by 0.26 eV and PBEsol by 0.27 eV), and by 0.7 at most. In a change of those from one species or surface to another it missed by 0.29 eV, or 23% of the changes' mean size. That met our own marks. It had no case like this one, with such a species on this sort of substrate, so these values' errors may be larger. A transition metal's own line in a compound is less sure: r²SCAN missed 6 measured shifts of Ti, Cr, Fe and Co between gases by 0.45 eV on average, or 18% (HSE06 by 0.30 eV). The scale of Ti is set in a metallic crystal, and carries over to other materials less well. On such scales r²SCAN's binding energies of gases were off from measurements by -0.1 to +0.1 eV for Sn, -1.2 to -0.3 eV for Ti, -1.1 to -0.3 eV for Cr, +0.3 to +0.4 eV for Fe and +0.2 to +0.9 eV for Co (at most 0.3%), and no other element was tested. A distance between such a line and another element's has that error too, and shifts between like compounds should be surer. On the molecules by which we chose the PAW files, r²SCAN's shifts differed on average from those of all-electron PySCF, whose whole core relaxes, by 0.09 eV for Ti (3%; 3 molecules; 0.10 eV in the final-state part alone) and 0.09 eV for Cl (3%; 7 molecules; 0.03 eV in the final-state part alone). No all-electron calculation has tested the frozen core of Ir. In tests on Al, Cu or Ru, a line moved by 0.02 eV on average and 0.07 at most with the holes twice as far apart, at the same coverage (6 holes, in PBEsol); by 0.01 eV on average and 0.02 at most with a finer k-mesh (6 holes, in PBEsol); by 0.04 eV on average and 0.14 at most with a cutoff of 600 eV and exact projectors (6 holes, in r²SCAN). At the top of a tall species the holes' distance moved one by 0.11 eV. No thicker slab of a metal was tested. No shift of a surface species from a free molecule was checked against measurements, and such a one also has the error of the face's vacuum level. The lines are for this coverage, and include the field of the species in the other cells. In three PBEsol tests outside metals, a quarter of the coverage moved a line by 0.14 to 0.37 eV, or 14 to 27% of the species' change to the vacuum level. A line also depends on its structure: bonds 0.02 Å shorter moved one molecule's Hf 4f by 0.22 eV.", "substrate": {"about": "Its own lines are of a hole in a supercell of 64 atoms of the bulk crystal, at the slab's calculated lattice. The scales' crystals have lattices of their own, so even a pure metal's line can differ a little from the one that sets its scale.", "binding_energy_eV": {"Ir 4f7/2": {"r²SCAN": 60.81, "RPBE": 60.81, "PBEsol": 60.81}}, "clean_face's_work_function_eV": {"r²SCAN": 5.56, "RPBE": 5.35, "PBEsol": 5.64}, "work_function_with_the_species_in_r²SCAN_eV": 5.67}, "lines": [{"line": "Ti 2p3/2", "atom": "Ti1", "which_is": "Ti in TiCl4, bonded to 4 Cl, and to 2 Ir of the surface", "atoms_like_it_with_itself": 1, "bond_lengths_ang": {"Cl": [2.21, 2.4, 2.43, 2.43], "surface Ir": [2.37, 2.96]}, "height_over_the_clean_face's_outermost_heavy_atom_ang": 2.3, "doubt": "So cases with and without spin compare poorly.", "binding_energy_eV": {"RPBE": 455.17, "PBEsol": 455.14}, "shifts": [{"from": "free TiCl4's Ti bonded to 4 Cl", "eV": {"RPBE": -4.07, "PBEsol": -3.77}, "initial-state_part_in_r²SCAN_eV": -0.76, "final-state_part_in_r²SCAN_eV": -3.35}], "in_r²SCAN": {"bader_charge_without_and_with_the_hole_e": [1.8, 1.46], "species'_gain_of_bader_electrons_with_the_hole": 1.16, "correction_for_the_hole's_images_already_included_eV": 0.0}}, {"line": "Cl 2p3/2", "atom": "Cl2", "which_is": "Cl in TiCl4, bonded to Ti, and to Ir of the surface", "atoms_like_it_with_itself": 3, "bond_lengths_ang": {"Ti": [2.43], "surface Ir": [2.41]}, "height_over_the_clean_face's_outermost_heavy_atom_ang": 2.5, "binding_energy_eV": {"r²SCAN": 198.15, "RPBE": 198.22, "PBEsol": 198.25}, "shifts": [{"from": "free TiCl4's Cl bonded to Ti", "eV": {"r²SCAN": -2.31, "RPBE": -2.34, "PBEsol": -2.13}, "initial-state_part_in_r²SCAN_eV": 0.26, "final-state_part_in_r²SCAN_eV": -2.57}], "in_r²SCAN": {"bader_charge_without_and_with_the_hole_e": [-0.48, 0.0], "species'_gain_of_bader_electrons_with_the_hole": 0.63, "range_of_the_like_atoms'_initial-state_shifts_from_this_one_eV": [0.0, 0.15], "correction_for_the_hole's_images_already_included_eV": -0.01}}, {"line": "Cl 2p3/2", "atom": "Cl3", "which_is": "Cl in TiCl4, bonded to Ti", "atoms_like_it_with_itself": 1, "bond_lengths_ang": {"Ti": [2.21]}, "height_over_the_clean_face's_outermost_heavy_atom_ang": 3.7, "binding_energy_eV": {"r²SCAN": 197.75, "RPBE": 197.82, "PBEsol": 197.81}, "shifts": [{"from": "free TiCl4's Cl bonded to Ti", "eV": {"r²SCAN": -2.71, "RPBE": -2.74, "PBEsol": -2.57}, "initial-state_part_in_r²SCAN_eV": -0.65, "final-state_part_in_r²SCAN_eV": -2.06}], "in_r²SCAN": {"bader_charge_without_and_with_the_hole_e": [-0.55, 0.04], "species'_gain_of_bader_electrons_with_the_hole": 0.67, "correction_for_the_hole's_images_already_included_eV": -0.09}}, {"line": "Ir 4f7/2", "atom": "Ir4", "which_is": "surface Ir bonded to 9 Ir, and to Cl and Ti of the species", "atoms_like_it_with_itself": 1, "bond_lengths_ang": {"Ir": "2.68 to 2.83", "species Cl": [2.41], "species Ti": [2.96]}, "height_over_the_clean_face's_outermost_heavy_atom_ang": 0.1, "binding_energy_eV": {"r²SCAN": 60.55, "RPBE": 60.56, "PBEsol": 60.57}, "shifts": [{"from": "the substrate's own line", "eV": {"r²SCAN": -0.25, "RPBE": -0.25, "PBEsol": -0.24}, "initial-state_part_in_r²SCAN_eV": -0.31, "final-state_part_in_r²SCAN_eV": 0.06}], "in_r²SCAN": {"bader_charge_without_and_with_the_hole_e": [0.01, -0.14], "correction_for_the_hole's_images_already_included_eV": 0.0}}, {"line": "Ir 4f7/2", "atom": "Ir5", "which_is": "surface Ir bonded to 9 Ir, and to Ti of the species", "atoms_like_it_with_itself": 1, "bond_lengths_ang": {"Ir": "2.66 to 2.83", "species Ti": [2.37]}, "height_over_the_clean_face's_outermost_heavy_atom_ang": 0.1, "binding_energy_eV": {"r²SCAN": 60.48, "RPBE": 60.47, "PBEsol": 60.47}, "shifts": [{"from": "the substrate's own line", "eV": {"r²SCAN": -0.33, "RPBE": -0.34, "PBEsol": -0.34}, "initial-state_part_in_r²SCAN_eV": -0.54, "final-state_part_in_r²SCAN_eV": 0.21}], "in_r²SCAN": {"bader_charge_without_and_with_the_hole_e": [-0.37, -0.49], "correction_for_the_hole's_images_already_included_eV": 0.0}}, {"line": "Ir 4f7/2", "atom": "Ir6", "which_is": "surface Ir bonded to 9 Ir, and to Cl of the species", "atoms_like_it_with_itself": 2, "bond_lengths_ang": {"Ir": "2.70 to 2.78", "species Cl": [2.41]}, "height_over_the_clean_face's_outermost_heavy_atom_ang": 0.1, "binding_energy_eV": {"r²SCAN": 60.6, "RPBE": 60.6, "PBEsol": 60.61}, "shifts": [{"from": "the substrate's own line", "eV": {"r²SCAN": -0.21, "RPBE": -0.21, "PBEsol": -0.2}, "initial-state_part_in_r²SCAN_eV": -0.25, "final-state_part_in_r²SCAN_eV": 0.04}], "in_r²SCAN": {"bader_charge_without_and_with_the_hole_e": [0.07, -0.09], "correction_for_the_hole's_images_already_included_eV": 0.0}}], "agreement_of_the_functionals": {"shifts_whose_sign_they_agree_on": 6, "shifts_whose_sign_they_disagree_on": 0, "their_mean_span": "0.13 eV, or 8% of the shifts' mean size"}, "clean_face's_top_atoms'_binding_energies_in_r²SCAN_eV": ["Ir bonded to 9 Ir, 0.0 Å deep: 60.34", "Ir bonded to 12 Ir, 2.2 Å deep: 60.96"], "structure": {"about": "In Å, with z along the outward normal. The atoms with lines are numbered, and the rest of the species and the slab's nearest atoms follow.", "cell_ang": [[10.844, 0.0, 0.0], [-5.422, 9.391, 0.0], [0.0, 0.0, 21.0]], "atoms": ["Ti1 0.00 0.00 0.00", "Cl2 2.23 -0.95 0.19", "Cl3 -0.84 -1.43 1.46", "Ir4 0.98 1.73 -2.20", "Ir5 -0.44 -0.72 -2.22", "Ir6 2.34 -0.70 -2.21", "Cl -1.94 1.45 0.18", "Cl 1.20 2.07 0.18", "Ir -1.79 1.68 -2.22", "Ir -1.76 -3.03 -2.30", "Ir 2.32 4.05 -2.31", "Ir -0.40 2.43 -4.41", "Ir 3.64 0.09 -4.44", "Ir -3.14 -0.71 -2.30", "Ir 0.93 -3.05 -2.31", "Ir 3.68 -3.04 -2.30", "Ir 5.04 -0.68 -2.30", "Ir 2.30 2.44 -4.46", "Ir -1.75 0.11 -4.45", "Ir 2.31 -2.23 -4.45", "Ir 0.95 0.10 -4.41", "Ir -0.41 4.06 -2.30", "Ir 3.70 1.68 -2.31", "Ir -0.39 -2.25 -4.49", "Ir 6.35 1.67 -2.30"]}, "run_times": ["the ground state of a slab in VASP, in PBEsol and then RPBE and then r²SCAN (69 atoms): 1,152 s on 16 vCPUs (Intel Xeon).", "a core hole of a slab in VASP, in PBEsol and then RPBE and then r²SCAN, 6 runs (69 atoms): 1,350 to 3,197 s each on 16 vCPUs (AMD EPYC)."]}